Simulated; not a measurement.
{"formula": "HfVMn", "space_group": "Amm2", "property": "Bader charges", "method": {"name": "r²SCAN, with Bader's analysis of the density", "program": "our DFT code", "known_error": "In our tests on over 100 crystals, our DFT code's and VASP's mean charges of an element differed by 0.01 e in the median, and by about 0.3 e at most, in perchlorates, where our DFT code's match a calculation with all the electrons."}, "notes": ["Sites are numbered by element in the order of the structure's list, and are given only where an element's atoms differ by 0.05 e or more.", "A Bader charge is not an oxidation state: in a salt it's usually smaller, and in an alloy it also counts how the atoms share the space.", "Our own script averages the atoms' charges, and gives any maximum of the density on a bond between two like atoms of a non-metal or metalloid to those atoms.", "Electrons between the atoms, as in an electride, count as an atom's unless the density has a maximum there.", "The values leave out spin–orbit coupling.", "The remaining notes are on the crystal's structure and ground state.", "r²SCAN can give a metal moments that are too large, or that the real one lacks, and can choose the wrong order."], "caution": "The crystal's structure or ground state is in some doubt; see the notes after the results.", "structure": {"cell": {"a": 8.213, "b": 5.182, "c": 8.919}, "sites": [["Hf", "4c", 0.1886, 0, 0], ["Hf", "4c", 0.3153, 0, 0.3311], ["V", "4c", 0.2557, 0, 0.6685], ["V", "4d", 0, 0.2411, 0.2544], ["Mn", "2a", 0, 0, 0.499], ["Mn", "2b", 0.5, 0, 0.8408], ["Mn", "4e", 0.5, 0.247, 0.0823]], "relaxed_in": "r²SCAN", "starting_structure": "a guess, made by putting other elements into a known structure and scaling its cell"}, "values": {"mean_charges_e": {"Hf": 1.08, "V": -0.16, "Mn": -0.92}, "charges_of_unlike_sites_e": {"V1": -0.05, "V2": -0.28, "Mn1": -1.29, "Mn2": -0.8, "Mn3": -0.79}, "mean_basin_volumes_Å3": {"Hf": 15.8, "V": 14.9, "Mn": 16.8}}, "ground_state": {"method": "r²SCAN", "program": "our DFT code", "energy_above_hull_meV_per_atom": 58, "magnetic_order": "antiferromagnetic", "kind_of_order_is_decided_in_this_method": false}, "notes_on_the_results": {"notes": ["The remaining notes are on the crystal's structure and ground state.", "The crystal lies 58 meV per atom above another structure of this formula, one from OQMD in space group Imma.", "The magnetic order is undecided, since the lowest states are too close to rank with confidence.", "Against the structure on which the magnetic orders were first compared, the lowest one's relaxation strains the crystal by up to 2.1%."]}, "run_times": {"this_property": ["Our DFT code, r²SCAN single point with Bader charges (24 atoms, 240 k-points, spin-polarised): 4.2 min on 16 vCPUs (Intel Xeon)."]}}